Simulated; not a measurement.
{"formula": "BaS2", "space_group": "Immm", "property": "large polarons", "method": {"name": "r²SCAN+rVV10, by Fröhlich's model and Feynman's solution of it, from the band masses, the Born charges and the vibrations at Γ, with the response to a field in r²SCAN", "program": "dft", "known_error": "In our tests on six simple semiconductors and halides, the electrons' coupling lay within 20% of the value that follows from measurements in five (listed by Devreese, arXiv:cond-mat/0004497) and was half of it in CuCl (whose measured phonon we took from memory), and holes, edges of d or f bands and compounds of Pb, Bi or Po weren't tested."}, "notes": ["Masses are in electron masses, at the polar phonons' energy from each band edge, and α is the Fröhlich coupling. The model leaves out short-range forces, which can trap a carrier whatever its α.", "Here k is in the reciprocal vectors of the cell that is given.", "The remaining notes are on the crystal's structure and ground state.", "The gap in r²SCAN+rVV10 is typically 20 to 30% too narrow, by our tests."], "caution": "Some of these results are doubtful; see the notes after them.", "structure": {"cell": {"a": 5.315, "b": 5.622, "c": 6.036}, "sites": [["Ba", "2a", 0, 0, 0], ["S", "4f", 0.3015, 0.5, 0]], "relaxed_in": "r²SCAN+rVV10", "starting_structure": "a calculated one from the Alexandria database"}, "values": {"electron_frohlich_coupling": 2.23, "electron_polaron_binding_meV": 58, "electron_polaron_mass_m_e": 0.77, "hole_frohlich_coupling": 2.49, "hole_polaron_binding_meV": 63, "hole_polaron_mass_m_e": 1.2, "mean_longitudinal_polar_phonon_meV": 24}, "ground_state": {"method": "r²SCAN+rVV10", "program": "dft", "energy_above_hull_meV_per_atom": 49, "magnetic_order": "none"}, "notes_on_the_results": {"notes": ["ε∞ is 4.40 and ε₀ is 9.53, and 1/ε∞ − 1/ε₀, as a mean over directions, is 0.123. The longitudinal polar modes that screen most lie between 16 and 28 meV.", "Electrons, at a point near k = (0.5, 0, 0): the conductivity mass is 0.37, and α uses ⟨√m⟩² = 0.58. Summed over the polar modes, α is 2.23, and with a mean phonon of 25 meV the length √(ħ/2mω) is 16.2 Å. The polaron is bound by 58.0 meV, and its mass is 0.77. With the band's anisotropy, the coupling is taken to add to the polaron's mass as α = 3.36 would in a round band. By direction and band, the masses run from about 0.15 to 4.7 or more, so one mass stands for them only roughly. At 0.52 Å⁻¹ from this edge the band is still within 0.04 eV of it, where even the heaviest fitted mass would put it 0.22 eV away. So the band is flatter along that way than the model takes it to be, or has another valley there, and these carriers' values are rough.", "Holes, at the zone-boundary point k = (0, 0.5, 0.5): the conductivity mass is 0.64, and α uses ⟨√m⟩² = 0.72. Summed over the polar modes, α is 2.49, and with a mean phonon of 24 meV the length √(ħ/2mω) is 14.7 Å. The polaron is bound by 62.8 meV, and its mass is 1.2. With the band's anisotropy, the coupling is taken to add to the polaron's mass as α = 2.87 would in a round band. By direction and band, the masses run from about 0.42 to 2.3 or more, so one mass stands for them only roughly.", "With so narrow a calculated gap, ε∞ and a light band's mass can be far off, and the polarons' values with them.", "The remaining notes are on the crystal's structure and ground state.", "Another structure of this formula, a measured one (COD 2106695) in space group C2/c, lies 43 meV per atom below the crystal."]}, "run_times": {"this_property": ["r²SCAN+rVV10 finite-difference Γ-point phonons with their ground state (3 atoms, 192 k-points): 16 s on 16 vCPUs (Intel Xeon).", "r²SCAN DFPT permittivity and Born charges with their ground state (3 atoms, 192 k-points, 9×9×9 k-mesh for the density and further k-points of its own for the field's response): 80 s on 4 vCPUs (Intel Xeon).", "r²SCAN+rVV10 single point with band energies, 3 runs (3 atoms, 108 k-points): from 5 s (bands at 8 k-points) to 12 s (bands at 105 k-points) on 4 vCPUs (Intel Xeon), summing to 28 s.", "Together these used 11 vCPU-minutes."]}}